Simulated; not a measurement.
{"formula": "Li2IrO3", "space_group": "C2/m", "property": "the electronic and static permittivities, Born charges and optical vibrations at Γ", "method": {"name": "the dielectric response, starting from the crystal as relaxed in r²SCAN+rVV10", "program": "our DFT code", "as_run": ["In r²SCAN+rVV10 the gap is under 0.3 eV, so the crystal was relaxed again in PBEsol+U, with a U of 2.5 eV on Ir. Its cell is then 0.9% larger, and its gap on the k-mesh is 0.15 eV."], "in_general": "Perturbation theory gives the electronic permittivity and, except in most magnets, the Born charges. Where it can't take the ground state's functional, another stands in. Harmonic vibrations give the ions' part. Against measurements, r²SCAN's electronic permittivity was typically 5% off (HSE06's 2%), at worst 31% high or 66% low, and the top frequency 3%. Across 120 crystals, r²SCAN's static permittivity was typically 4% off below 20, and 21% above. Our DFT code gives the electrons' response and force constants. A repeat uses VASP. Our own scripts take slopes where runs give only forces or Berry phases, impose symmetry and sum rules, find the modes, and apply Gonze and Lee's formulas.", "caveats": ["In our tests on other crystals, without a U, PBEsol's electronic permittivity was typically 10% above measurement, and more at narrow gaps.", "In our tests r²SCAN's ε∞ was 7% above measurement in GaAs, but 29% in Cu₂O, whose band edge has d states."]}, "caution": "Some of these results are doubtful; see the notes after them.", "values": {"electronic_permittivity": null, "static_permittivity": null, "refractive_index": null, "birefringence": null, "lowest_optical_vibration_at_Γ_in_cm⁻¹": null, "highest_vibration_at_Γ_without_the_longitudinal_shift_in_cm⁻¹": null, "highest_vibration_at_Γ_with_the_longitudinal_shift_in_cm⁻¹": null}, "structure": {"cell": {"a": 5.033, "b": 8.837, "c": 5.072, "beta": 109.01}, "sites": [["Li", "2a", 0, 0, 0], ["Li", "2d", 0, 0.5, 0.5], ["Li", "4g", 0, 0.343, 0], ["Ir", "4h", 0, 0.1701, 0.5], ["O", "4i", 0.2349, 0, 0.7331], ["O", "8j", 0.2498, 0.1697, 0.2598]], "relaxed_in": "r²SCAN+rVV10", "starting_structure": "a calculated one from the Open Quantum Materials Database"}, "notes_on_the_results": {"notes": ["In r²SCAN+rVV10 the gap is under 0.3 eV, so the crystal was relaxed again in PBEsol+U, with a U of 2.5 eV on Ir. Its cell is then 0.9% larger, and its gap on the k-mesh is 0.15 eV. In our tests on other crystals, without a U, PBEsol's electronic permittivity was typically 10% above measurement, and more at narrow gaps.", "This tool's values are printed only as calculated, and are too unsure to count as results. In PBEsol+U the least direct gap is only 0.16 eV, under our limit of 0.3 eV, below which the response to a field may not be converged.", "Our DFT code calculated the response to a field and the vibrations at Γ by perturbation theory in PBEsol+U, for the relaxed crystal, in its magnetic order and averaged over that order's domains. The k-mesh may be coarse for the vibrations. It wasn't refined further, since a small error in their forces would change the static permittivity by under 4%.", "Electronic permittivity ε∞, with the ions held: 22.26 along b, and from 8.46 to 69.87 in the plane of a and c, with a mean of 33.53. Well below the gap and above the vibrations, the mean gives a refractive index of 5.790, and the birefringence is 5.451. In PBEsol+U, whose gaps are usually too narrow, the least direct gap is only 0.16 eV, so the index and the figures that follow from it may be too large. In our tests r²SCAN's ε∞ was 7% above measurement in GaAs, but 29% in Cu₂O, whose band edge has d states.", "Born charges in e, as means over directions: Li1 +1.36 (principal values +0.97, +1.36 and +1.75), Li2 +0.78 (principal values +0.26, +1.02 and +1.04), Li3 +1.34 (principal values +1.11, +1.15 and +1.76), Ir +3.46 (principal values +1.68, +3.60 and +5.10), O1 −2.77 (principal values −5.42, −2.04 and −0.84), O2 −1.55 (principal values −2.79, −1.74 and −0.12).", "Static permittivity, with the ions free and the cell held: 39.7 along b, and from 17.8 to 80.7 in the plane of a and c, with a mean of 46.1. Of the 12.5 that the ions add to the mean, 2.35 comes from the vibration at 199 cm⁻¹ (kinetic energy 94% Li), 1.99 from that at 416 cm⁻¹ (65% O and 35% Li) and 1.52 from that at 207 cm⁻¹ (94% Li). The polar vibrations' mean frequency, weighted by what each adds and taken over inverse squares, is 283 cm⁻¹.", "Optical vibrations at Γ, without the longitudinal shift, run from 167 to 615 cm⁻¹, and number 33. The lowest one's kinetic energy is 91% Ir, and the highest one's 100% O. With the field that a long polar wave brings, the polar vibrations reach 575 cm⁻¹ at most, so the highest frequency is still the 615 of one that isn't polar."], "on_the_method": {"caveats": ["This tool's values are printed only as calculated, and are too unsure to count as results.", "Our DFT code calculated the response to a field and the vibrations at Γ by perturbation theory in PBEsol+U, for the relaxed crystal, in its magnetic order and averaged over that order's domains. The k-mesh may be coarse for the vibrations. It wasn't refined further, since a small error in their forces would change the static permittivity by under 4%.", "In PBEsol+U, whose gaps are usually too narrow, the least direct gap is only 0.16 eV, so the index and the figures that follow from it may be too large."]}}, "run_times": {"this_calculation": ["Our DFT code, PBEsol+U single point, 12 runs (24 atoms, spin-polarised): from 10 s (30 k-points, light settings) to 32 s (48 k-points) on 4 vCPUs (Intel Xeon), summing to 3.5 min.", "Our DFT code, PBEsol+U single point, 2 runs (24 atoms, spin-polarised): 13 s (240 k-points) and 13 s (210 k-points) on 16 vCPUs (AMD EPYC).", "Our DFT code, PBEsol+U search for the lowest filling of the orbitals, 2 runs (24 atoms, 18 k-points, spin-polarised, light settings): 8 to 27 s each on 4 vCPUs (Intel Xeon).", "Our DFT code, PBEsol+U relaxation (24 atoms, 108 k-points, spin-polarised, 8 steps): 64 s on 16 vCPUs (Intel Xeon).", "Our DFT code, PBEsol+U single point with band energies, 3 runs (24 atoms, 210 k-points, spin-polarised): from 15 s (bands at 106 k-points) to 36 s (bands at 348 k-points) on 16 vCPUs (AMD EPYC), summing to 67 s.", "Our DFT code, PBEsol+U DFPT Γ-point phonons, permittivity and Born charges with their ground state (24 atoms, 210 k-points, 1,344-point k-mesh for the field's response in a reduced basis, spin-polarised): 22 min on 32 vCPUs (AMD EPYC).", "Together these used 13 vCPU-hours."]}}